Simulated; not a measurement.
{"material": "PbHf₀.₇₅Sn₀.₂₅O₃/PbZr₀.₅Hf₀.₅O₃ on BaZrO₃(001)", "family": "junctions of perovskite oxides", "design": {"substrate": "BaZrO3", "face": "001", "first": "PbHf0.75Sn0.25O3", "second": "PbZr0.5Hf0.5O3"}, "junction": "PbHf₀.₇₅Sn₀.₂₅O₃/PbZr₀.₅Hf₀.₅O₃ on BaZrO₃(001)", "structure": "perovskite", "substrate": "BaZrO₃", "face": "(001)", "method": {"program": "dft", "version": "0.2.0 for most permittivities and relaxations of superlattices", "settings": "PAW at 520 eV. Each layer is relaxed in r²SCAN as a strained bulk crystal. Its band edges are those of a dielectric-dependent hybrid, which is PBE0 with its share of exact exchange set once to the inverse of the layer's electronic permittivity in r²SCAN. r²SCAN adds the shifts from a finer k-mesh and from spin–orbit coupling. The potentials at the atoms of an r²SCAN superlattice line up the two layers, whose middles are held while the interfaces relax, and the barriers are the mean of its two interfaces'."}, "check_against_measurements": {"summary": "The barrier for holes was compared with five measured junctions (Schafranek et al., 2011; Treske et al., 2015; Baniecki et al., 2017; Kim et al., 2019; Hoffmann et al., 2026), which are too few for a verdict. Two of the five are photoemission values that their authors think 0.3 and 0.4 eV too small, and two more junctions were left out since laboratories disagree. Its mean error was 0.58 eV in a value, more than the measured values' mean size of 0.34 eV, and 0.43 eV in a change between two junctions, which beats predicting no change (0.73 eV) only through one of the five. Two barriers calculated as 1.1 eV were measured as 0.16 and 0.30 eV, and one calculated as −0.54 eV as 0.15 eV. HSE06, which hadn't been chosen beforehand, did better on the same five, with 0.37 eV in a value and 0.16 eV in a change. The barrier for electrons did worse than predicting no change, with a mean error of 1.2 eV on six junctions, whose values were derived from valence offsets and gaps, or from tunnelling fits that their authors call underestimates (Kim et al., 2017 and 2019; Cho et al., 2021). Alloys and the gaps are unchecked.", "properties": {"barrier for holes": {"bar": "missed, with too few cases, an error in a change of 0.43 eV, against a bar of 0.35 and 0.73 for predicting no change, and an error in a value of 0.58 eV, against a bar of 0.17", "least_change_taken_as_resolved": "0.75 eV"}}, "failed": {"barrier for electrons": "an error in a change of 0.83 eV, against a bar of 0.13 and 0.27 for predicting no change"}}, "warnings": "An alloy is one small ordered cell, the interfaces are undoped, and the atoms don't vibrate. Whether a layer could be grown, or would relax its strain, separate or take another structure, is untested. Each bulk layer keeps a centre of inversion, so a ferroelectric is calculated unpolarised. The superlattice's free planes can polarise. In five junctions with a titanate, barring their moves in the plane changed the r²SCAN line-up by up to 0.05 eV. Relaxed in the DFT code's r²SCAN, eleven alloys' lattice constants lay from 0.1% below to 0.8% above the interpolated ones, so an alloy's strains can be out by that much. Two B cations in equal amounts are in rock-salt order, whose gap may be far from a random alloy's. The layers share an AO plane at one interface and a BO₂ plane at the other, and the barriers are the mean of the two. Those planes leave no charge even where the cations' valences differ, so any electron gas is left out.", "definitions": "The barrier for electrons is the second layer's conduction edge less the first's, and that for holes is the first's valence edge less the second's. Of the four methods, the last is the result, and the only one that the check against measurements speaks of. The substrate only sets the lattice in the plane. Strain is positive under tension, against a lattice that in an alloy is interpolated linearly between calculated ones.", "barriers_from_the_first_layer_into_the_second_eV": {"r²SCAN": {"electrons": 0.001, "holes": -0.097}, "HSE06": {"electrons": 0.003, "holes": -0.118}, "dielectric-dependent hybrid": {"electrons": -0.011, "holes": -0.131}, "that hybrid with spin–orbit coupling": {"electrons": -0.011, "holes": -0.129}}, "calculated_alignment": "between straddling and staggered, as one barrier is under 0.1 eV", "layers": [{"material": "PbHf₀.₇₅Sn₀.₂₅O₃", "is_an_ordered_model_of_an_alloy": true, "strains_along_the_cell_vectors_in_the_plane_percent": [2.53, 2.53], "principal_strains_in_the_plane_percent": [2.53, 2.53], "strain_along_the_growth_percent": -2.01, "mean_bonds_A": {"Hf–O": 2.104, "Sn–O": 2.095}, "mean_B_O_B_angles_degrees": {"in the plane": 162.0, "across the plane": 157.7}, "electronic_permittivity_r2scan": 5.66, "share_of_exact_exchange": 0.177, "orbitals_of_the_edges_r2scan": {"valence": {"O 2p": 0.763, "Pb 6s": 0.216, "Pb 6p": 0.013}, "conduction": {"O 2s": 0.149, "O 2p": 0.036, "Hf 5s": 0.007, "Hf 5d": 0.039, "Pb 6p": 0.764}}, "gap_eV": {"r²SCAN": 2.65, "HSE06": 3.236, "dielectric-dependent hybrid": 3.407, "that hybrid with spin–orbit coupling": 3.086}, "structure_before_relaxing_A": {"symbols": ["O", "O", "O", "O", "O", "O", "O", "O", "O", "O", "O", "O", "Hf", "Hf", "Hf", "Sn", "Pb", "Pb", "Pb", "Pb"], "cell": [[5.947, 0.0, 0.0], [0.0, 5.947, 0.0], [0.0, 0.0, 8.079748]], "positions": [[1.338075, 1.635425, -0.202004], [4.311575, 1.338075, 0.202004], [1.635425, 4.608925, -0.202004], [4.608925, 4.311575, 0.202004], [0.297334, 0.0, 2.019937], [2.676166, 2.9735, 2.019937], [1.338075, 1.635425, 4.241878], [4.311575, 1.338075, 3.837869], [1.635425, 4.608925, 4.241878], [4.608925, 4.311575, 3.837869], [-0.297334, 0.0, 6.059811], [3.270834, 2.9735, 6.059811], [0.0, 0.0, 0.0], [2.9735, 2.9735, 0.0], [0.0, 0.0, 4.039874], [2.9735, 2.9735, 4.039874], [2.9735, 0.0, 2.019937], [0.0, 2.9735, 2.019937], [2.9735, 0.0, 6.059811], [0.0, 2.9735, 6.059811]]}, "structure_after_relaxing_A": {"symbols": ["O", "O", "O", "O", "O", "O", "O", "O", "O", "O", "O", "O", "Hf", "Hf", "Hf", "Sn", "Pb", "Pb", "Pb", "Pb"], "cell": [[5.947, 0.0, 0.0], [0.0, 5.947, 0.0], [0.001272, -5e-05, 8.036985]], "positions": [[1.488334, 1.48845, 7.711498], [4.457284, 1.485893, 0.3254], [1.490988, 4.461057, 7.711585], [4.459938, 4.4585, 0.325488], [0.400078, -0.001397, 2.01268], [2.580606, 2.970677, 2.025107], [1.488551, 1.490656, 4.360849], [4.45793, 1.489068, 3.676289], [1.490342, 4.457882, 4.360697], [4.45972, 4.456294, 3.676136], [5.548194, 0.001346, 6.024306], [3.367666, 2.976273, 6.011878], [-0.0, 0.0, -0.0], [2.9735, 2.9735, -0.0], [0.000636, -2.5e-05, 4.018493], [2.974136, 2.973475, 4.018493], [3.096771, 0.004556, 2.014999], [-0.142246, 2.976725, 2.016166], [2.851501, -0.004606, 6.021986], [0.143518, 2.970225, 6.020819]]}}, {"material": "PbZr₀.₅Hf₀.₅O₃", "is_an_ordered_model_of_an_alloy": true, "strains_along_the_cell_vectors_in_the_plane_percent": [2.01, 2.01], "principal_strains_in_the_plane_percent": [2.01, 2.01], "strain_along_the_growth_percent": -1.69, "mean_bonds_A": {"Zr–O": 2.12, "Hf–O": 2.103}, "mean_B_O_B_angles_degrees": {"in the plane": 160.8, "across the plane": 156.2}, "electronic_permittivity_r2scan": 5.81, "share_of_exact_exchange": 0.172, "orbitals_of_the_edges_r2scan": {"valence": {"O 2p": 0.776, "Pb 6s": 0.209, "Pb 6p": 0.011}, "conduction": {"O 2s": 0.139, "O 2p": 0.026, "Zr 4s": 0.006, "Zr 4d": 0.02, "Hf 5d": 0.019, "Pb 6p": 0.781}}, "gap_eV": {"r²SCAN": 2.553, "HSE06": 3.121, "dielectric-dependent hybrid": 3.265, "that hybrid with spin–orbit coupling": 2.946}, "structure_before_relaxing_A": {"symbols": ["O", "O", "O", "O", "O", "O", "O", "O", "O", "O", "O", "O", "Zr", "Hf", "Hf", "Zr", "Pb", "Pb", "Pb", "Pb"], "cell": [[5.947, 0.0, 0.0], [0.0, 5.947, 0.0], [0.0, 0.0, 8.146299]], "positions": [[1.338075, 1.635425, -0.203679], [4.311575, 1.338075, 0.203679], [1.635425, 4.608925, -0.203679], [4.608925, 4.311575, 0.203679], [0.297319, 0.0, 2.036575], [2.676181, 2.9735, 2.036575], [1.338075, 1.635425, 4.276828], [4.311575, 1.338075, 3.869471], [1.635425, 4.608925, 4.276828], [4.608925, 4.311575, 3.869471], [-0.297319, 0.0, 6.109724], [3.270819, 2.9735, 6.109724], [0.0, 0.0, 0.0], [2.9735, 2.9735, 0.0], [0.0, 0.0, 4.07315], [2.9735, 2.9735, 4.07315], [2.9735, 0.0, 2.036575], [0.0, 2.9735, 2.036575], [2.9735, 0.0, 6.109724], [0.0, 2.9735, 6.109724]]}, "structure_after_relaxing_A": {"symbols": ["O", "O", "O", "O", "O", "O", "O", "O", "O", "O", "O", "O", "Zr", "Hf", "Hf", "Zr", "Pb", "Pb", "Pb", "Pb"], "cell": [[5.947, 0.0, 0.0], [0.0, 5.947, 0.0], [-0.014294, 0.0, 8.10494]], "positions": [[1.477606, 1.49629, 7.749514], [4.446911, 1.48837, 0.355214], [1.485795, 4.45863, 7.749726], [4.4551, 4.45071, 0.355426], [0.422727, -0.002172, 2.031799], [2.543626, 2.971328, 2.020671], [1.466264, 1.48513, 4.407684], [4.458253, 1.47721, 3.697044], [1.474453, 4.46979, 4.407896], [4.466442, 4.46187, 3.697256], [5.509979, 0.002172, 6.073141], [3.38908, 2.975672, 6.084269], [-0.0, 0.0, 0.0], [2.9735, 2.9735, -0.0], [-0.007147, 0.0, 4.05247], [2.966353, 2.9735, 4.05247], [3.10168, 0.004635, 2.02318], [-0.135327, 2.978135, 2.02929], [2.831026, -0.004635, 6.08176], [0.121033, 2.968865, 6.07565]]}}], "superlattice": {"thicknesses_A": {"PbHf₀.₇₅Sn₀.₂₅O₃": 22.1, "PbZr₀.₅Hf₀.₅O₃": 26.3}, "atoms_held": [1, 3, 6, 8, 11, 14, 17, 20, 23, 26, 29, 31, 34, 36, 39, 42, 45, 48, 51, 53, 56, 59, 63, 66, 70, 73, 76, 79, 82, 85, 89, 92, 95, 98, 102, 105, 108, 111, 115, 118], "structure_before_relaxing_A": {"symbols": ["O", "O", "O", "O", "O", "O", "O", "O", "O", "O", "O", "O", "O", "O", "O", "O", "O", "O", "O", "O", "O", "O", "O", "O", "O", "O", "O", "O", "O", "O", "O", "O", "O", "Hf", "Hf", "Hf", "Hf", "Hf", "Hf", "Hf", "Hf", "Sn", "Sn", "Sn", "Pb", "Pb", "Pb", "Pb", "Pb", "Pb", "Pb", "Pb", "Pb", "Pb", "Pb", "O", "O", "O", "O", "O", "O", "O", "O", "O", "O", "O", "O", "O", "O", "O", "O", "O", "O", "O", "O", "O", "O", "O", "O", "O", "O", "O", "O", "O", "O", "O", "O", "O", "O", "O", "O", "O", "O", "O", "Zr", "Zr", "Zr", "Hf", "Hf", "Hf", "Hf", "Hf", "Hf", "Hf", "Zr", "Zr", "Zr", "Pb", "Pb", "Pb", "Pb", "Pb", "Pb", "Pb", "Pb", "Pb", "Pb", "Pb", "Pb", "Pb"], "cell": [[5.947, 0.0, 0.0], [0.0, 5.947, 0.0], [-0.042957, -0.000138, 48.442764]], "positions": [[1.444105, 1.488363, 48.117277], [1.488334, 1.48845, 7.711498], [1.489606, 1.4884, 15.748483], [4.458556, 1.485843, 8.362385], [4.459828, 1.485793, 16.39937], [1.446759, 4.46097, 48.117364], [1.490988, 4.461057, 7.711585], [1.49226, 4.461007, 15.74857], [4.46121, 4.45845, 8.362473], [4.462482, 4.4584, 16.399458], [0.400078, 5.945603, 2.01268], [0.40135, 5.945553, 10.049665], [0.402622, 5.945503, 18.08665], [2.580606, 2.970677, 2.025107], [2.581878, 2.970627, 10.062092], [2.58315, 2.970577, 18.099077], [1.488551, 1.490656, 4.360849], [1.489823, 1.490606, 12.397834], [1.491095, 1.490556, 20.434819], [4.45793, 1.489068, 3.676289], [4.459202, 1.489018, 11.713274], [4.460474, 1.488968, 19.750259], [1.490342, 4.457882, 4.360697], [1.491614, 4.457832, 12.397682], [1.492886, 4.457782, 20.434667], [4.45972, 4.456294, 3.676136], [4.460992, 4.456244, 11.713121], [4.462264, 4.456194, 19.750106], [5.548194, 0.001346, 6.024306], [5.549466, 0.001296, 14.061291], [3.367666, 2.976273, 6.011878], [3.368938, 2.976223, 14.048863], [3.37021, 2.976173, 22.085848], [0.0, 0.0, -0.0], [0.001272, 5.94695, 8.036985], [0.002544, 5.9469, 16.07397], [2.974772, 2.97345, 8.036985], [2.976044, 2.9734, 16.07397], [0.000636, 5.946975, 4.018493], [0.001908, 5.946925, 12.055478], [0.00318, 5.946875, 20.092463], [2.974136, 2.973475, 4.018493], [2.975408, 2.973425, 12.055478], [2.97668, 2.973375, 20.092463], [3.096771, 0.004556, 2.014999], [3.098043, 0.004506, 10.051984], [3.099315, 0.004456, 18.088969], [5.804754, 2.976725, 2.016166], [5.806026, 2.976675, 10.053151], [5.807298, 2.976625, 18.090136], [2.851501, 5.942394, 6.021986], [2.852773, 5.942344, 14.058971], [0.143518, 2.970225, 6.020819], [0.14479, 2.970175, 14.057804], [0.146062, 2.970125, 22.094789], [1.491825, 1.496153, 23.772518], [1.477531, 1.496153, 31.877458], [1.463236, 1.496153, 39.982398], [4.446836, 1.488233, 24.483158], [4.432542, 1.488233, 32.588098], [4.418248, 1.488233, 40.693038], [4.446911, 1.48837, 0.355214], [1.500014, 4.458493, 23.77273], [1.485719, 4.458493, 31.87767], [1.471425, 4.458493, 39.98261], [4.455025, 4.450572, 24.48337], [4.44073, 4.450573, 32.58831], [4.426436, 4.450573, 40.69325], [4.4551, 4.45071, 0.355426], [0.422652, 5.94469, 26.159743], [0.408358, 5.944691, 34.264683], [0.394064, 5.944691, 42.369623], [2.543551, 2.97119, 26.148615], [2.529257, 2.971191, 34.253555], [2.514962, 2.97119, 42.358495], [1.466189, 1.484992, 28.535628], [1.451894, 1.484993, 36.640568], [1.4376, 1.484992, 44.745508], [4.458178, 1.477073, 27.824988], [4.443884, 1.477072, 35.929928], [4.42959, 1.477072, 44.034868], [1.474378, 4.469653, 28.53584], [1.460084, 4.469653, 36.64078], [1.44579, 4.469652, 44.74572], [4.466366, 4.461732, 27.8252], [4.452072, 4.461733, 35.93014], [4.437778, 4.461732, 44.03508], [5.524198, 0.002034, 22.096145], [5.509904, 0.002034, 30.201085], [5.49561, 0.002034, 38.306025], [5.481316, 0.002034, 46.410965], [3.389005, 2.975534, 30.212213], [3.37471, 2.975534, 38.317153], [3.360417, 2.975534, 46.422093], [-7.6e-05, 5.946863, 24.127944], [-0.01437, 5.946862, 32.232884], [-0.028664, 5.946863, 40.337824], [2.973425, 2.973363, 24.127944], [2.95913, 2.973363, 32.232884], [2.944837, 2.973363, 40.337824], [2.9735, 2.9735, -0.0], [-0.007223, 5.946863, 28.180414], [-0.021517, 5.946862, 36.285354], [-0.035811, 5.946862, 44.390294], [2.966278, 2.973362, 28.180414], [2.951984, 2.973363, 36.285354], [2.937689, 2.973363, 44.390294], [3.101604, 0.004497, 26.151124], [3.08731, 0.004497, 34.256064], [3.073016, 0.004497, 42.361004], [5.811598, 2.977998, 26.157234], [5.797304, 2.977998, 34.262174], [5.78301, 2.977998, 42.367114], [2.845244, 5.942228, 22.104764], [2.830951, 5.942228, 30.209704], [2.816656, 5.942228, 38.314644], [2.802362, 5.942228, 46.419584], [0.120957, 2.968728, 30.203594], [0.106663, 2.968728, 38.308534], [0.092369, 2.968728, 46.413474]]}, "structure_after_relaxing_A": {"symbols": ["O", "O", "O", "O", "O", "O", "O", "O", "O", "O", "O", "O", "O", "O", "O", "O", "O", "O", "O", "O", "O", "O", "O", "O", "O", "O", "O", "O", "O", "O", "O", "O", "O", "Hf", "Hf", "Hf", "Hf", "Hf", "Hf", "Hf", "Hf", "Sn", "Sn", "Sn", "Pb", "Pb", "Pb", "Pb", "Pb", "Pb", "Pb", "Pb", "Pb", "Pb", "Pb", "O", "O", "O", "O", "O", "O", "O", "O", "O", "O", "O", "O", "O", "O", "O", "O", "O", "O", "O", "O", "O", "O", "O", "O", "O", "O", "O", "O", "O", "O", "O", "O", "O", "O", "O", "O", "O", "O", "O", "Zr", "Zr", "Zr", "Hf", "Hf", "Hf", "Hf", "Hf", "Hf", "Hf", "Zr", "Zr", "Zr", "Pb", "Pb", "Pb", "Pb", "Pb", "Pb", "Pb", "Pb", "Pb", "Pb", "Pb", "Pb", "Pb"], "cell": [[5.947, 0.0, 0.0], [0.0, 5.947, 0.0], [-0.042957, -0.000138, 48.442764]], "positions": [[1.438349, 1.491238, 48.100476], [1.488334, 1.48845, 7.711498], [1.490047, 1.488474, 15.749955], [4.458556, 1.485843, 8.362385], [4.46047, 1.485978, 16.399867], [1.442886, 4.459019, 48.100386], [1.490988, 4.461057, 7.711585], [1.49245, 4.460902, 15.749999], [4.46121, 4.45845, 8.362473], [4.462821, 4.458757, 16.399927], [0.392683, 5.94458, 2.002842], [0.40135, 5.945553, 10.049665], [0.40048, 5.945769, 18.089214], [2.580606, 2.969706, 2.030482], [2.581878, 2.970627, 10.062092], [2.585832, 2.971095, 18.101598], [1.49103, 1.489341, 4.360618], [1.489823, 1.490606, 12.397834], [1.490559, 1.491743, 20.439158], [4.461355, 1.489216, 3.675734], [4.459202, 1.489018, 11.713274], [4.462316, 1.488524, 19.749909], [1.492776, 4.458767, 4.360563], [1.491614, 4.457832, 12.397682], [1.493252, 4.458345, 20.439133], [4.463912, 4.454995, 3.675825], [4.460992, 4.456244, 11.713121], [4.464192, 4.457416, 19.749938], [5.551518, 0.00155, 6.022132], [5.549466, 0.001296, 14.061291], [3.369761, 2.97576, 6.0122], [3.368938, 2.976223, 14.048863], [3.381304, 2.976753, 22.085368], [-0.003283, -0.000363, -0.014522], [0.001272, 5.94695, 8.036985], [0.003519, 5.947033, 16.07508], [2.974772, 2.97345, 8.036985], [2.975696, 2.973548, 16.075227], [0.004854, 5.946696, 4.014857], [0.001908, 5.946925, 12.055478], [0.004254, 5.947235, 20.095884], [2.975382, 2.973386, 4.019894], [2.975408, 2.973425, 12.055478], [2.979922, 2.973809, 20.095484], [3.106526, 0.006182, 2.014638], [3.098043, 0.004506, 10.051984], [3.103587, 0.004492, 18.090035], [5.80317, 2.977909, 2.016468], [5.806026, 2.976675, 10.053151], [5.806702, 2.976732, 18.091089], [2.851329, 5.942783, 6.021434], [2.852773, 5.942344, 14.058971], [0.142803, 2.9699, 6.020296], [0.14479, 2.970175, 14.057804], [0.151979, 2.969555, 22.094294], [1.499467, 1.493335, 23.782307], [1.477531, 1.496153, 31.877458], [1.462826, 1.496002, 39.983154], [4.453271, 1.491873, 24.474685], [4.432542, 1.488233, 32.588098], [4.417549, 1.488338, 40.69436], [4.451951, 1.480785, 0.324159], [1.505448, 4.459952, 23.782462], [1.485719, 4.458493, 31.87767], [1.470845, 4.45834, 39.983297], [4.460277, 4.448711, 24.47459], [4.44073, 4.450573, 32.58831], [4.425565, 4.450508, 40.694499], [4.45687, 4.460622, 0.32421], [0.425466, 5.944907, 26.163507], [0.408358, 5.944691, 34.264683], [0.392117, 5.944415, 42.370882], [2.553153, 2.971064, 26.136958], [2.529257, 2.971191, 34.253555], [2.515573, 2.971, 42.360161], [1.465836, 1.486054, 28.53266], [1.451894, 1.484993, 36.640568], [1.438551, 1.483861, 44.745906], [4.457661, 1.477224, 27.822916], [4.443884, 1.477072, 35.929928], [4.428535, 1.477546, 44.040861], [1.473653, 4.468684, 28.532947], [1.460084, 4.469653, 36.64078], [1.445216, 4.468714, 44.746081], [4.46544, 4.462503, 27.82311], [4.452072, 4.461733, 35.93014], [4.436005, 4.461366, 44.041015], [5.542653, 0.0024, 22.10507], [5.509473, 0.002098, 30.201231], [5.49561, 0.002034, 38.306025], [5.48523, 0.00131, 46.411334], [3.38624, 2.975756, 30.209272], [3.37471, 2.975534, 38.317153], [3.345533, 2.974957, 46.430465], [0.011382, 5.947248, 24.134056], [-0.01437, 5.946862, 32.232884], [-0.028943, 5.946828, 40.3387], [2.979045, 2.973652, 24.119424], [2.95913, 2.973363, 32.232884], [2.944104, 2.973314, 40.338316], [2.970658, 2.973507, 0.000871], [-0.008602, 5.947111, 28.181089], [-0.021517, 5.946862, 36.285354], [-0.034486, 5.946477, 44.392939], [2.966907, 2.973723, 28.176274], [2.951984, 2.973363, 36.285354], [2.932694, 2.972974, 44.391259], [3.102075, 0.00581, 26.143507], [3.08731, 0.004497, 34.256064], [3.073185, 0.0045, 42.364191], [5.81202, 2.978708, 26.150255], [5.797304, 2.977998, 34.262174], [5.778915, 2.978032, 42.370435], [2.856746, 5.942042, 22.098302], [2.830685, 5.942069, 30.207343], [2.816656, 5.942228, 38.314644], [2.809825, 5.942583, 46.424967], [0.123117, 2.968752, 30.201207], [0.106663, 2.968728, 38.308534], [0.086698, 2.969078, 46.420858]]}}, "run_times": ["r²SCAN relaxation of a strained layer in the DFT code, 4 runs (20 atoms): 77 to 192 s each on 16 vCPUs (AMD EPYC, Intel Xeon).", "r²SCAN bands and permittivity of a strained layer in the DFT code, 2 runs (20 atoms): 239 to 286 s each on 16 vCPUs (Intel Xeon).", "r²SCAN, HSE06, dielectric-dependent hybrid and spin–orbit levels of a strained layer in the DFT code, 2 runs (20 atoms): 278 to 390 s each on 16 vCPUs (Intel Xeon).", "r²SCAN relaxation of the superlattice (120 atoms): 590 s on 16 vCPUs (Intel Xeon)."]}